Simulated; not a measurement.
{"formula": "Tl2ScInO6", "space_group": "R3", "property": "orbital make-up of the electronic states", "method": {"name": "r²SCAN, with Löwdin's projections of the states", "program": "our DFT code", "known_error": "In our tests on 61 crystals, our DFT code and VASP agreed within 0.05 eV on a centre and 1 point on a share nine times in ten, but another choice of orbitals often changes a share by 10 to 60% of itself, and typically moves a centre by 0.1 eV, or by 0.3 for an early metal's d and 0.7 for a metal's p."}, "notes": ["Our DFT code projects the states on free atoms' orbitals, made orthogonal by Löwdin's method, and our own script averages over energy, so counts and shares are approximate.", "A shell's centre is the mean energy of the middle 80% of its filled states, over all its element's atoms, and its marks are the means around their 10% and 90% points. Its count includes its share of the bonds, so a formally empty shell has one too.", "What a shell has below the lowest energy that is counted, as in the 2s bands of N, O and F, is left out, so its count can be short.", "Energies are from the valence-band top, and states are counted down to −12 eV, or −17 for Tl 6s and In 5s. A shell may have gaps between its marks, so its centre is a mean and needn't be a level. Weight in a distant band can pull a mark far out, and the centre too.", "The shares of the highest filled and the lowest empty state are means over any states that are degenerate with them. Those within 0.3 eV can differ, since a flatter band nearby can outweigh that state.", "The rest of the states lies in shells that aren't named, such as most elements' outer s, or in no orbital, as between the atoms. Most metals' empty p shells aren't projected on, so their neighbours' counts and shares take in part of that weight.", "The d shell of Sc is wide enough to take in part of the neighbours' states, so its weight in the filled states can be too high.", "These states are calculated without spin–orbit coupling, which would split In 5p and Tl 6p.", "The remaining notes are on the crystal's structure and ground state.", "The gap of an oxide of Zn, Cd, In or tetravalent Sn in r²SCAN is often half the real one."], "values": {"filled_shells": {"Tl 6s": {"electrons_per_atom": 0.8, "centre_eV": -4.93, "lower_mark_eV": -5.5, "upper_mark_eV": -3.1}, "Tl 6p": {"electrons_per_atom": 0.7, "centre_eV": -2.46, "lower_mark_eV": -4.2, "upper_mark_eV": -1.1}, "Sc 3d": {"electrons_per_atom": 1.1, "centre_eV": -2.32, "lower_mark_eV": -5.0, "upper_mark_eV": -0.7}, "In 5s": {"electrons_per_atom": 0.5, "centre_eV": -4.4, "lower_mark_eV": -5.1, "upper_mark_eV": -3.1}, "In 5p": {"electrons_per_atom": 0.7, "centre_eV": -2.91, "lower_mark_eV": -5.7, "upper_mark_eV": -1.3}, "O 2p": {"electrons_per_atom": 4.9, "centre_eV": -1.71, "lower_mark_eV": -4.4, "upper_mark_eV": -0.3}}, "shares_within_0.3_eV_of_the_valence_band_top_percent": {"O 2p": 93, "Sc 3d": 1, "Tl 6p": 1, "the rest": 5}, "shares_within_0.3_eV_of_the_conduction_band_bottom_percent": {"O 2p": 36, "Tl 6s": 28, "In 5s": 5, "Tl 6p": 1, "In 5p": 1, "the rest": 28}, "shares_of_the_highest_filled_state_percent": {"O 2p": 94, "the rest": 5}, "shares_of_the_lowest_empty_state_percent": {"O 2p": 32, "Tl 6s": 29, "In 5s": 6, "In 5p": 1, "the rest": 31}}, "structure": {"cell": {"a": 5.589, "c": 14.6}, "sites": [["Tl", "3a", 0, 0, 0], ["Tl", "3a", 0, 0, 0.4992], ["Sc", "3a", 0, 0, 0.2207], ["In", "3a", 0, 0, 0.7206], ["O", "9b", 0.0497, 0.3509, 0.288], ["O", "9b", 0.0549, 0.693, 0.7895]], "relaxed_in": "r²SCAN", "starting_structure": "a calculated one from the Alexandria database"}, "ground_state": {"method": "r²SCAN", "program": "our DFT code", "energy_above_hull_meV_per_atom": 35, "magnetic_order": "none"}, "run_times": {"this_property": ["Our DFT code, r²SCAN single point with density of states (10 atoms, 6×6×6 k-mesh, 12×12×12 k-mesh for the density of states): 38 s on 16 vCPUs (Intel Xeon)."]}}